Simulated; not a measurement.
{"formula": "BaMgAu2Zn2", "space_group": "P-3m1", "property": "surface energy and work function", "of": {"face": "(0 0 0 1)", "terminations": ["AuZn, with Mg at 1.37 Å beneath it as cut", "Ba, with AuZn at 2.43 Å beneath it as cut"]}, "method": {"name": "r²SCAN on a slab", "program": "dft", "known_error": "In our r²SCAN tests, work functions were 0.2 eV too low on average and up to 0.7 (37 faces of 16 crystals), and five elements' mean surface energies within 21% of measurement; compounds' are untested."}, "notes": ["The surface stress is rough: in our test on one face of a metal, it went from 0.8 to 1.9 N/m with the mesh and the thickness.", "The cut breaks 16.9 Ba–Au (3.56 Å), 16.9 Ba–Zn (3.59 Å) and 5.6 Ba–Mg (3.80 Å) bonds per nm², for the two new faces together.", "The slab's two sides differ, so its energy and stress are their means, and any pair of numbers is in the order of the terminations.", "The slab is bare and stoichiometric. A learned potential (PET-OMat) chose its cut and starting positions, from which r²SCAN relaxed it, with its middle held. A reconstruction may have been missed, and no other thickness was tried.", "The values leave out spin–orbit coupling."], "caution": "Some of these results are doubtful; see the notes after them.", "values": {"mean_surface_energy_J_per_m2": 0.85, "work_function_eV": [4.56, 2.78], "mean_tensile_surface_stress_averaged_over_directions_N_per_m": 0.0, "outer_atoms_move_out_from_slab_middle_A": [{"Au": -0.17, "Zn": 0.03}, {"Ba": -0.2}]}, "structure": {"cell": {"a": 4.529, "c": 7.608}, "sites": [["Ba", "1a", 0, 0, 0], ["Mg", "1b", 0, 0, 0.5], ["Au", "2d", "1/3", "2/3", 0.3169], ["Zn", "2d", "1/3", "2/3", 0.6769]], "relaxed_in": "r²SCAN", "starting_structure": "a calculated one from the Alexandria database", "slab": {"atoms": 12, "thickness_A": 15.2, "surface_cell": {"a": 4.53, "b": 4.53, "gamma": 120.0}}}, "ground_state": {"method": "r²SCAN", "program": "dft", "energy_above_hull_meV_per_atom": 0, "magnetic_order": "none"}, "notes_on_the_results": {"notes": ["Those differ slightly, which adds to the error of any difference between the runs, and can by itself fail a check.", "Another cut of this face gives 0.78 J/m²."]}, "run_times": {"this_property": ["The learned potential PET-OMat, first guess at the structure, which DFT may not use (6 atoms): 10 s on 4 vCPUs (Intel Xeon).", "The learned potential PET-OMat, screening and relaxations of candidate slabs, 3 runs (at most 112 atoms): from 31 s (1 face) to 3.8 min (12 faces) on 16 vCPUs (AMD EPYC), summing to 4.8 min.", "r²SCAN relaxation in a fixed cell, 4 runs (cell with vacuum): from 17 s (12 atoms, 64 k-points, 4 steps) to 1.8 min (30 atoms, 32 k-points, 5 steps) on 16 vCPUs, summing to 3.3 min.", "r²SCAN single point, 3 runs: from 17 s (12 atoms, 756 k-points) to 33 s (30 atoms, 60 k-points, cell with vacuum) on 16 vCPUs (AMD EPYC), summing to 79 s.", "r²SCAN single point, 4 runs: from 23 s (6 atoms, 1,296 k-points) to 2.2 min (6 atoms, 1,632 k-points) on 4 vCPUs (Intel Xeon), summing to 4.6 min.", "r²SCAN single point (24 atoms, 84 k-points, cell with vacuum): 93 s on 16 vCPUs (AMD EPYC).", "Together these used 3.3 vCPU-hours.", "These runs were for 4 cuts of its faces together."]}}